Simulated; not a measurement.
{"material": "amorphous SiO₂/largely crystalline HfO₂ with an oxide layer of 75% Dy and 25% Cs", "family": "dipole layers between amorphous silica and largely crystalline hafnia", "design": {"dopant": "Dy", "codopant": "Cs", "share": 25}, "added_cations_1e14_per_cm2": {"Cs": 1.81, "Dy": 5.44}, "method": "Learned potentials made this structure. NEP89 quenched the two films, and PET-MAD relaxed them, and then, with every mass set to 25 u, melted the middle of the stack at 5000 K, held it at 3200 K for 4.5 ps, cooled it to 1400 K in 9 ps and then to 100 K, and relaxed it. r²SCAN in our DFT code at 500 eV (PAW, Γ point, dipole correction) then relaxed it for up to 12 steps, towards 0.12 eV/Å. Atoms tagged 0 stayed where the potentials put them, and those tagged 2 moved as one body. The undoped stacks' and crystalline oxides' values were calculated beforehand in our DFT code, with the same PAW files. A threshold shift is the vacuum step of a blank, which is the same stack with a layer of HfO₂, less this stack's. The learned potential is poor for open 4f shells, so it melted Y in place of Dy, and only the DFT relaxation tells the two apart. There Dy is trivalent, with its 4f electrons held in the core, so their levels are left out of the gap.", "check_against_measurements": "This method missed its check: for six elements, differences between mean shifts were 0.32 V off, where 0.25 was allowed and predicting no change gives 0.44. That supports a large change's direction, and not its size. The other quantities are unchecked. No measured shift was compared for Cs. Measured with Dy alone, in other stacks: about −0.25 V from a 1 nm cap, of which an unknown share reached the interface (Van Elshocht et al., Journal of Vacuum Science and Technology B 27, 209, 2009).", "limits": "There is no silicon channel, gate metal or fixed charge, and the layer was put at the interface by hand. The potentials have no explicit long-range electrostatics. PET-MAD's energies favour large dipoles more than r²SCAN's do, so it probably exaggerates differences between layers. The slab's free faces can set its gap. The melt's height is fixed by an assumed volume for each oxide, which the added thickness mostly repeats.", "note": "This is one small glass. Its step scatters from glass to glass by 0.6 to 1.2 V, depending on the layer, so only the mean of many is a prediction. A state's shares are as our DFT code divides it among the atoms, and another division would give other shares.", "caution": "Some of these results are doubtful; see the notes after them.", "zero_of_the_shifts": "The blank only adds HfO₂ to HfO₂, which should shift nothing, yet its vacuum step lies 0.26 ± 0.05 V from that of the stack with no layer, for an unknown cause. So the zero of these shifts is unsure by about that much, and those from the blank were mostly more negative than the measured ones.", "threshold_shift_of_all_cells_V": {"mean": -0.76, "standard_error": 0.079, "cells": 125, "mean_from_the_stack_with_no_layer": -0.489}, "r2SCAN": {"vacuum_step_hafnia_less_silica_eV": -0.457, "slab_gap_eV": 4.136, "highest_filled_state_shares": {"O": 0.95, "Si": 0.0, "Hf": 0.05, "Cs": 0.0, "Dy": 0.0}, "lowest_empty_state_shares": {"O": 0.49, "Si": 0.01, "Hf": 0.15, "Cs": 0.01, "Dy": 0.34}, "threshold_shift_V": -0.688, "largest_force_left_eV_per_angstrom": 0.627, "dopants": {"Cs": {"effective_coordination_number": 8.28, "oxygen_bond_angstrom": 3.177, "share_of_its_oxygens_on_Si": 0.71, "share_of_its_oxygens_on_Hf": 0.33}, "Dy": {"effective_coordination_number": 5.28, "oxygen_bond_angstrom": 2.279, "share_of_its_oxygens_on_Si": 0.27, "share_of_its_oxygens_on_Hf": 0.81}}, "Si_O_Si_bridges": 44, "oxygens_on_one_Si": 8, "O_O_bonds": 0}, "structure_from_the_learned_potentials": {"cell_angstrom": [10.5, 10.5, 29.0], "elements": "O O O O O O O O O Si O O Si Si O Si Si Si O O O O O O O Si O O O O O Si O O O O O O O O O O Si Si Si O Si O O O Si O O O Si Si O O Si Si Si O Si O Si Si O O Si O Si Si O Hf O O Hf Hf Hf O O Hf Hf O O O O Hf O O O O Hf Hf Hf Hf Hf O O O O Hf Hf O O O Hf O Hf O O O Hf Hf O O Hf O O Hf O Hf O O O Hf Hf O O O O O O Hf O O O O O O O O O O O Cs O O Dy Cs O Dy Dy Dy O O O Dy O Dy O O", "tags": "011011101101010001010010001001110010000111001101111111010001000001001111211122121221111211221111112221122222122211212222221212211111221222121111111111111111111111", "positions_angstrom": [[2.528, 2.356, 7.56], [2.821, 8.093, 10.785], [9.439, 0.735, 10.128], [9.384, 2.866, 5.287], [0.417, 2.16, 12.525], [0.867, 4.426, 11.303], [10.469, 0.358, 15.996], [5.701, 1.542, 7.945], [4.879, 1.981, 10.548], [1.639, 7.927, 9.698], [9.777, 0.232, 5.557], [0.696, 6.816, 10.351], [1.121, 2.605, 8.334], [9.54, 1.735, 13.262], [4.651, 5.591, 5.017], [5.046, 5.304, 8.172], [5.757, 1.38, 6.332], [9.88, 9.78, 9.564], [10.267, 6.33, 7.373], [8.339, 2.023, 12.184], [6.161, 8.542, 7.675], [0.676, 4.146, 8.177], [4.783, 8.779, 12.39], [8.3, 8.687, 6.005], [2.06, 7.514, 8.158], [2.782, 2.344, 5.941], [3.274, 0.158, 11.436], [6.246, 7.569, 5.232], [6.214, 5.723, 7.14], [9.159, 8.737, 10.579], [0.944, 9.402, 9.645], [10.289, 5.617, 10.974], [2.756, 3.814, 5.254], [6.211, 10.37, 5.858], [7.308, 2.228, 9.836], [10.495, 1.789, 7.493], [9.468, 9.701, 8.011], [2.093, 6.323, 5.848], [4.251, 1.66, 5.719], [4.764, 9.273, 9.688], [1.278, 2.25, 9.908], [6.829, 7.843, 10.269], [6.706, 8.83, 6.178], [8.045, 3.649, 5.874], [3.956, 9.221, 11.098], [4.908, 1.335, 13.232], [3.29, 5.213, 5.836], [7.605, 8.348, 12.851], [7.876, 10.337, 15.455], [4.903, 6.619, 9.115], [4.022, 1.55, 11.876], [5.511, 4.005, 9.032], [7.192, 10.354, 11.227], [9.417, 6.015, 12.243], [1.117, 7.121, 6.887], [8.053, 1.201, 10.828], [1.428, 1.684, 5.293], [7.371, 4.934, 5.045], [9.78, 4.975, 8.139], [1.345, 2.89, 11.421], [6.162, 5.963, 5.534], [6.855, 2.518, 5.897], [9.676, 9.382, 6.441], [8.59, 4.231, 7.314], [10.389, 1.69, 5.861], [5.686, 8.067, 9.136], [3.717, 4.89, 7.366], [0.492, 8.458, 6.195], [7.707, 8.763, 11.3], [9.321, 5.185, 9.687], [5.789, 2.415, 9.298], [9.447, 10.023, 14.984], [3.515, 9.143, 23.983], [5.139, 6.09, 15.745], [1.472, 5.51, 18.085], [2.421, 3.374, 15.693], [1.766, 2.742, 23.552], [1.767, 7.991, 23.55], [3.524, 9.546, 16.972], [7.018, 6.702, 23.919], [5.676, 6.675, 17.808], [3.515, 5.327, 22.452], [5.266, 7.99, 23.551], [0.26, 7.804, 19.76], [7.045, 6.922, 15.5], [10.263, 2.878, 17.025], [3.184, 6.469, 15.498], [0.02, 0.077, 22.452], [8.747, 7.9, 18.151], [10.435, 2.55, 20.047], [0.014, 3.893, 23.976], [5.265, 9.457, 22.163], [1.782, 5.268, 16.09], [5.27, 6.7, 19.816], [1.676, 1.32, 19.848], [8.755, 1.246, 19.826], [8.553, 1.766, 16.584], [6.98, 0.348, 20.348], [0.017, 6.703, 23.919], [3.518, 1.453, 23.925], [1.767, 4.206, 22.161], [5.222, 9.882, 19.908], [1.536, 1.794, 16.664], [8.769, 9.461, 22.159], [1.768, 1.48, 21.971], [8.77, 6.732, 21.964], [8.766, 2.74, 23.545], [0.017, 9.144, 23.976], [0.083, 4.045, 18.743], [7.014, 3.891, 23.972], [5.263, 1.478, 21.965], [7.018, 1.451, 23.916], [8.967, 6.651, 19.716], [2.078, 6.99, 19.516], [5.266, 6.729, 21.967], [8.78, 0.245, 18.049], [5.265, 2.741, 23.546], [8.766, 4.21, 22.157], [8.772, 1.481, 21.963], [0.016, 5.326, 22.45], [1.769, 6.728, 21.967], [7.017, 0.075, 22.45], [6.49, 8.319, 19.713], [3.516, 3.894, 23.978], [8.951, 5.212, 18.258], [7.015, 5.326, 22.45], [3.516, 0.076, 22.456], [10.481, 5.358, 20.334], [7.003, 5.541, 20.152], [3.462, 0.366, 20.337], [2.136, 8.196, 17.722], [3.531, 5.647, 20.228], [1.769, 9.455, 22.159], [8.768, 7.993, 23.547], [5.171, 10.085, 17.947], [3.516, 6.701, 23.922], [0.017, 1.452, 23.922], [5.264, 4.208, 22.156], [1.775, 0.257, 18.081], [7.017, 9.142, 23.976], [3.832, 8.202, 19.776], [4.891, 8.794, 15.632], [4.964, 4.439, 16.898], [0.03, 0.075, 20.207], [0.207, 5.757, 15.144], [6.512, 5.05, 11.733], [2.865, 2.705, 11.996], [9.797, 8.483, 15.145], [6.913, 8.506, 17.268], [1.892, 8.448, 13.663], [8.103, 2.666, 18.619], [6.898, 4.339, 18.016], [5.99, 9.693, 13.872], [8.932, 6.693, 14.315], [9.145, 2.365, 14.659], [3.153, 0.688, 15.916], [5.267, 4.73, 14.321], [0.024, 9.247, 18.124], [6.799, 2.628, 16.324], [4.785, 2.922, 15.314], [1.929, 2.765, 18.447], [9.673, 0.094, 13.466]]}, "structure_after_r2SCAN": {"cell_angstrom": [10.5, 10.5, 29.0], "elements": "O O O O O O O O O Si O O Si Si O Si Si Si O O O O O O O Si O O O O O Si O O O O O O O O O O Si Si Si O Si O O O Si O O O Si Si O O Si Si Si O Si O Si Si O O Si O Si Si O Hf O O Hf Hf Hf O O Hf Hf O O O O Hf O O O O Hf Hf Hf Hf Hf O O O O Hf Hf O O O Hf O Hf O O O Hf Hf O O Hf O O Hf O Hf O O O Hf Hf O O O O O O Hf O O O O O O O O O O O Cs O O Dy Cs O Dy Dy Dy O O O Dy O Dy O O", "tags": "011011101101010001010010001001110010000111001101111111010001000001001111211122121221111211221111112221122222122211212222221212211111221222121111111111111111111111", "positions_angstrom": [[2.528, 2.356, 7.56], [2.829, 8.14, 10.773], [9.557, 0.824, 10.018], [9.384, 2.866, 5.287], [0.489, 2.26, 12.506], [0.914, 4.513, 11.27], [10.329, 0.609, 15.718], [5.701, 1.542, 7.945], [5.012, 1.999, 10.561], [1.661, 7.971, 9.681], [9.777, 0.232, 5.557], [0.684, 6.886, 10.312], [1.121, 2.605, 8.334], [9.511, 1.892, 13.056], [4.651, 5.591, 5.017], [5.046, 5.304, 8.172], [5.757, 1.38, 6.332], [9.964, 9.841, 9.528], [10.267, 6.33, 7.373], [8.416, 2.229, 11.903], [6.161, 8.542, 7.675], [0.676, 4.146, 8.177], [4.812, 8.781, 12.326], [8.3, 8.687, 6.005], [2.06, 7.514, 8.158], [2.782, 2.344, 5.941], [3.331, 0.223, 11.411], [6.246, 7.569, 5.232], [6.214, 5.723, 7.14], [9.239, 8.817, 10.543], [1.024, 9.47, 9.576], [10.305, 5.678, 10.939], [2.756, 3.814, 5.254], [6.211, 10.37, 5.858], [7.406, 2.318, 9.609], [10.495, 1.789, 7.493], [9.468, 9.701, 8.011], [2.093, 6.323, 5.848], [4.251, 1.66, 5.719], [4.758, 9.292, 9.651], [1.312, 2.291, 9.902], [6.884, 7.913, 10.203], [6.706, 8.83, 6.178], [8.045, 3.649, 5.874], [3.966, 9.267, 11.071], [4.929, 1.461, 13.226], [3.29, 5.213, 5.836], [7.669, 8.496, 12.719], [7.756, 10.512, 15.229], [4.919, 6.623, 9.119], [4.085, 1.613, 11.859], [5.493, 4.012, 9.018], [7.265, 10.471, 10.987], [9.401, 6.108, 12.166], [1.117, 7.121, 6.887], [8.136, 1.307, 10.62], [1.428, 1.684, 5.293], [7.371, 4.934, 5.045], [9.78, 4.975, 8.139], [1.406, 2.978, 11.389], [6.162, 5.963, 5.534], [6.855, 2.518, 5.897], [9.676, 9.382, 6.441], [8.59, 4.231, 7.314], [10.389, 1.69, 5.861], [5.685, 8.081, 9.13], [3.717, 4.89, 7.366], [0.492, 8.458, 6.195], [7.754, 8.898, 11.175], [9.329, 5.198, 9.678], [5.831, 2.441, 9.264], [9.319, 10.203, 14.766], [3.406, 9.425, 23.622], [5.02, 6.386, 15.532], [1.331, 5.601, 17.727], [2.447, 3.403, 15.308], [1.657, 3.024, 23.191], [1.657, 8.273, 23.189], [3.308, 9.594, 16.879], [6.908, 6.984, 23.558], [5.805, 6.811, 17.524], [3.406, 5.609, 22.091], [5.157, 8.272, 23.19], [0.149, 8.024, 19.391], [6.836, 7.512, 15.105], [10.307, 3.173, 16.568], [3.056, 6.427, 15.139], [-0.09, 0.359, 22.09], [8.574, 8.195, 17.92], [10.408, 2.788, 19.729], [-0.096, 4.175, 23.615], [5.156, 9.739, 21.802], [1.658, 5.253, 15.752], [5.145, 7.014, 19.464], [1.593, 1.536, 19.497], [8.727, 1.506, 19.497], [8.53, 2.065, 16.303], [6.89, 0.712, 19.968], [-0.092, 6.985, 23.558], [3.408, 1.735, 23.564], [1.657, 4.488, 21.8], [5.168, 10.288, 19.524], [1.531, 1.891, 16.313], [8.659, 9.743, 21.798], [1.659, 1.762, 21.61], [8.66, 7.014, 21.604], [8.657, 3.022, 23.184], [-0.092, 9.426, 23.615], [-0.162, 4.229, 18.373], [6.904, 4.173, 23.611], [5.154, 1.76, 21.604], [6.908, 1.733, 23.555], [8.847, 6.904, 19.384], [1.875, 7.12, 19.051], [5.157, 7.011, 21.606], [8.672, 0.53, 17.729], [5.155, 3.023, 23.185], [8.656, 4.492, 21.796], [8.662, 1.763, 21.602], [-0.094, 5.608, 22.089], [1.659, 7.01, 21.606], [6.907, 0.357, 22.089], [6.314, 8.651, 19.41], [3.407, 4.176, 23.617], [8.786, 5.529, 17.876], [6.906, 5.608, 22.089], [3.407, 0.358, 22.095], [10.368, 5.595, 19.949], [6.878, 5.817, 19.848], [3.368, 0.596, 19.989], [1.828, 8.271, 17.277], [3.427, 5.961, 19.868], [1.66, 9.737, 21.798], [8.658, 8.275, 23.186], [5.093, 10.428, 17.585], [3.407, 6.983, 23.561], [-0.093, 1.734, 23.561], [5.154, 4.49, 21.795], [1.672, 0.366, 17.821], [6.907, 9.424, 23.615], [3.687, 8.468, 19.002], [4.628, 8.694, 15.593], [4.832, 4.683, 16.649], [-0.094, 0.311, 19.867], [0.096, 5.863, 14.871], [6.655, 5.052, 11.596], [2.94, 2.796, 11.912], [9.704, 8.682, 15.023], [6.78, 8.833, 17.044], [1.798, 8.551, 13.592], [8.298, 3.047, 18.292], [6.754, 4.586, 17.798], [5.993, 9.483, 13.921], [8.833, 6.902, 14.15], [8.97, 2.581, 14.372], [2.928, 0.589, 15.62], [5.441, 5.037, 14.139], [-0.12, 9.442, 17.744], [6.753, 2.901, 16.156], [4.842, 3.2, 15.021], [1.896, 2.892, 18.072], [9.557, 0.251, 13.247]]}, "notes_on_the_results": {"known_limit": "Where our DFT code holds a lanthanide's 4f shell in the core, it uses pslibrary's PAW files with an added f projector. That projector was set by agreement with VASP, so a repeat in VASP isn't wholly independent. "}, "run_times": ["melt and quench of 2 cells with the learned potential PET-MAD, 64 runs (162 atoms): 1,912 to 5,877 s each on 4 vCPUs (AMD EPYC, Intel Xeon).", "r²SCAN relaxation in our DFT code, 126 runs (162 atoms): 134 to 1,678 s each on 16 vCPUs (AMD EPYC, Intel Xeon).", "HSE06 single point in our DFT code, 4 runs (162 atoms): 499 to 772 s each on 16 vCPUs (AMD EPYC)."]}